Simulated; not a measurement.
{"formula": "ZnIn2S4", "space_group": "I-42m", "property": "spin–orbit splittings at the band edges", "method": {"name": "r²SCAN with spin–orbit coupling", "program": "dft", "known_error": "In our tests on 11 semiconductors with no atom heavier than tellurium, r²SCAN's split-off energies were typically 5% under the measured ones (in Carrier and Wei, arXiv:cond-mat/0403409), while its gaps are usually too narrow, and its spin splittings have had only one test against measurement (Sakano et al., arXiv:1205.3005)."}, "notes": ["The bands, and so the gap, were made self-consistent with spin–orbit coupling, with no atom moved.", "The remaining notes are on the crystal's structure and ground state.", "The gap in r²SCAN is typically 20 to 30% too narrow, by our tests."], "caution": "The crystal's structure or ground state is in some doubt; see the notes after the results.", "structure": {"cell": {"a": 5.593, "c": 10.892}, "sites": [["Zn", "2a", 0, 0, 0], ["In", "4d", 0, 0.5, 0.25], ["S", "8i", 0.2479, 0.2479, 0.3873]], "relaxed_in": "r²SCAN", "starting_structure": "a calculated one from the Open Quantum Materials Database"}, "values": {"r²SCAN_gap_without_the_coupling_eV": 1.95, "r²SCAN_gap_with_the_coupling_eV": 1.93, "valence_top_at": "Γ", "conduction_bottom_at": "Γ", "valence_spin_splitting_meV": 0, "valence_spin_splitting_coefficient_α_eV_Å": "under 0.05", "conduction_spin_splitting_meV": 0, "conduction_spin_splitting_coefficient_α_eV_Å": "under 0.05"}, "measured": ["Measured on ZnIn2S4 (phase not stated): band gap 2.29 eV.", "Measured on ZnIn2S4 (hexagonal, P63mc): band gap 2.5 eV (powder, 300 K, UV-Vis diffuse reflectance).", "Measured on ZnIn2S4 (phase not stated): optical gap 2.47 eV (powder, direct Tauc plot, sample DI-120 prepared at 120 C, diffuse reflectance)."], "ground_state": {"method": "r²SCAN", "program": "dft", "energy_above_hull_meV_per_atom": 11, "magnetic_order": "none"}, "notes_on_the_results": {"notes": ["Without the coupling, the valence edge at Γ has three levels within 131 meV. With it, the second pair of levels there lies 33 meV lower than the first, and the third 161 meV lower. The closest fit to one threefold level has a split-off energy of 65 meV. That doesn't count as a value, since unrelated levels can fit an energy so far under their spread by chance.", "Without the coupling, the conduction edge isn't a threefold level that lies clear of the other bands, so it gets no split-off energy.", "Spins at the valence edge: the band's two branches lie within 1 meV of each other. Near Γ they have no splitting that is linear in k, or one with a coefficient under 0.05 eV Å. The fit gives about 0.020, which is too small to be resolved here.", "Spins at the conduction edge: the band's two branches lie within 1 meV of each other. Near Γ they have no splitting that is linear in k, or one with a coefficient under 0.05 eV Å.", "The remaining notes are on the crystal's structure and ground state.", "Another structure of this formula, one from the Materials Project in space group Fd-3m, lies 11 meV per atom below the crystal."]}, "run_times": {"this_property": ["r²SCAN+SOC single point with band energies (7 atoms, 75 k-points, with a search for the band edges over many further k-points): 15 s on 16 vCPUs (Intel Xeon)."]}}